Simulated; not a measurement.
{"fragment": "Al(CH3CH(CH2)CH3)3", "formula": "AlC12H27", "abbreviations": {"CH3CH(CH2)CH3": "isobutyl, C4H9"}, "face": "RuAl(100)", "about": "Part of a network of reactions for the thermal atomic layer deposition of RuAl on itself. The slab was cut from the crystal at rev-vdW-DF2's lattice (a = 2.993 Å), and is 8.8 Å thick, with its lowest 57% of atoms held and Al outermost. In rev-vdW-DF2 it had the lowest surface energy of 8 endings of 5 low-index faces that aren't polar, each in its smallest cell, at chemical potentials midway between those of the film's equilibria with its two neighbouring solids. In rev-vdW-DF2's tests of this slab with Cl, CO and an adatom, a finer k-mesh than the energies' moved an energy of adsorption by up to 0.02 eV (0.9%), a wider cell (where the site was the same) by 0.02 eV (0.9%), and more held layers by 0.02 eV (1.2%), where the percentages are of those energies' mean size.", "method": "Plane-wave PAW DFT. rev-vdW-DF2 made the structures and vibrations, from starts that learned potentials proposed, and r²SCAN+rVV10, optB88-vdW and RPBE are single points on those structures. optB88-vdW is close kin to rev-vdW-DF2, so their agreement shows little, and RPBE has no dispersion, so it binds large fragments too weakly. A star marks what is adsorbed. Each fragment is alone in its cell on a clean face, where a film that grows is crowded and rough. Energies are electronic, with no zero-point energy unless they say so. The slab is Al72Ru54, with its lowest 72 atoms held, in a cell of 1.61 nm² by 30 Å, with a dipole correction. Its k-mesh is 2×2 shifted for structures and 3×3 for energies, which are extrapolated from a Gaussian smearing of 0.2 eV. Each energy had a search for lower electronic states. rev-vdW-DF2's also tested for a magnet, and the other methods have spin only where it found one. Free molecules and solids were relaxed in rev-vdW-DF2 too, in cells and meshes of their own, and each method has one cutoff for them and the slab. Atoms count as bonded within 1.22 times the sum of their covalent radii plus 0.1 Å, and hollows of different stacking aren't told apart. Wavenumbers are with the slab held still, so by the reduced mass the stretch of a bond to one of its atoms is too low, by up to about half where that atom is much the lighter.", "search": "The learned potential PET-MAD relaxed 112 starts, which were made by bringing the free molecule down onto the face, so a form that lies behind a barrier isn't among them. It then tried 96 changes to the lowest. Another learned potential relaxed 144 more starts. DFT relaxed 5 of the proposed structures. Its state came from none of those searches' starts, but from a second search or a saddle's descent.", "known_errors": ["Against 9 binding energies of H, O and small molecules on Ru, Rh and Ir, derived from measurements, the mean absolute error was 0.33 eV (29% of the mean size) in rev-vdW-DF2, 0.49 (43%) in r²SCAN+rVV10, 0.33 (29%) in optB88-vdW and 0.29 (25%) in RPBE. In rev-vdW-DF2, all of them were too strong. RPBE's error is mostly that of NH₃ and two alkanes, which it binds too weakly or not at all. In rev-vdW-DF2, 7 differences between them of over 0.2 eV (0.61 on average) were 25% off, and 100% had the right sign. So rev-vdW-DF2 missed our pass mark (0.2 eV and 25%, with differences under 50% off and 85% right in sign). Trends between faces are barely tested. No measured case had a halogen, a precursor or a large ligand, or was on Mo or a compound.", "In all 26 whole reactions that were checked against tabulated enthalpies (of metal halides, carbonyls and RuO₄), all four methods put the way from the gaseous precursor to the film too far uphill, by a mean 1.6 to 1.9 eV a molecule (47% to 57% of the mean size). Their spread doesn't show this error, and how it's shared among the steps is unknown.", "A random 75 early fragments were searched again, about three times as hard and from another seed. In rev-vdW-DF2 that found a state over 0.1 eV lower (3% of a mean formation energy) in 6 of them, by at most 0.8 eV. The larger ones among them had had about 50 to 65 starts on PET-MAD, where later ones have 112."], "adsorption_energy_eV": {"reaction": "Al(CH3CH(CH2)CH3)3(g) → Al(CH3CH(CH2)CH3)3*", "rev-vdW-DF2": -1.69, "r²SCAN+rVV10": -1.83, "optB88-vdW": -1.78, "RPBE": 0.21, "range": "2.04 eV, 148% of their mean size (0.14 eV without RPBE)", "signs": "differ, but only by RPBE's"}, "formation_energy_eV": {"reaction": "Al(solid) + 12 CH4(g) → Al(CH3CH(CH2)CH3)3* + 10.5 H2(g)", "rev-vdW-DF2": 6.11, "r²SCAN+rVV10": 6.94, "optB88-vdW": 5.8, "RPBE": 9.86, "range": "4.06 eV, 57% of their mean size (1.14 eV without RPBE)", "signs": "agree"}, "desorption": {"about": "Whole, by detailed balance with an ideal gas, assuming that every collision sticks with no barrier, on 15 sites a nm². It may react sooner. The adsorbate's atoms vibrate harmonically on a rigid slab, with imaginary modes and those under 50 cm⁻¹ raised to that, which understates the entropy of what is loosely bound.", "°C": [200, 300, 400], "rev-vdW-DF2_zero_point_change_on_adsorbing_eV": -0.02, "free_energy_of_adsorption_at_10_Pa_eV": {"rev-vdW-DF2": [-0.18, 0.13, 0.44], "r²SCAN+rVV10": [-0.32, -0.01, 0.3], "optB88-vdW": [-0.27, 0.04, 0.35]}, "log10_rate_constant_per_s": {"rev-vdW-DF2": [1.8, 4.8, 6.9], "r²SCAN+rVV10": [0.3, 3.6, 5.9], "optB88-vdW": [0.9, 4.1, 6.3], "range": [1.5, 1.2, 1.0]}, "unbound_at_this_structure_or_too_weakly_bound_for_a_rate_in": ["RPBE"]}, "in_rev-vdW-DF2": {"bonded": "Al to 4 Al and 1 Ru; C to 1 Al (×2); H to 1 Al", "bonds_to_the_slab_Å": {"Al1–Al(s)": [2.62, 2.68, 3.0, 3.03], "Al1–Ru(s)": [2.67], "C2–Al(s)": [2.2], "C15–Al(s)": [2.43], "H17–Al(s)": [2.01]}, "own_bonds_Å": {"Al1–C2": 2.3, "C2–C5": 1.54, "C5–C7": 1.53, "C5–C11": 1.53, "Al1–C15": 2.11, "C15–C18": 1.55, "C18–C20": 1.53, "C18–C24": 1.53, "Al1–C28": 2.02, "C28–C31": 1.54, "C31–C33": 1.53, "C31–C37": 1.53}, "bader_charge_e": -0.52, "bader_charges_e": {"Al1": 2.05, "C2": -0.78, "C5": 0.08, "C7": 0.02, "C11": 0.02, "C15": -0.74, "C18": 0.08, "C20": 0.02, "C24": 0.02, "C28": -0.64, "C31": 0.07, "C33": 0.02, "C37": 0.03}, "work_function_eV": {"clean": 3.39, "with_it": 3.23}, "d_band_centre_of_the_bonded_atoms_when_clean_eV": -1.23, "largest_move_of_a_slab_atom_Å": 0.4, "wavenumbers_cm-1": "23 42 47 53 58 70 75 82 98 109 124 131 140 175 188 200 209 220 225 234 245 264 275 284 301 311 358 367 377 389 397 407 425 512 524 539 555 603 631 798 807 809 881 883 897 923 926 929 934 939 942 988 999 1005 1047 1051 1068 1137 1139 1146 1160 1161 1163 1174 1198 1219 1256 1266 1275 1286 1290 1312 1339 1340 1344 1358 1360 1368 1368 1377 1382 1420 1425 1427 1429 1431 1433 1441 1442 1445 1446 1449 1451 2700 2724 2738 2834 2881 2896 2905 2906 2906 2909 2914 2914 2926 2930 2933 2966 2968 2979 2983 2985 2987 2988 2989 2992 2996 3001 3015", "poses_and_their_eV_above_it_on_the_structures_mesh": [["Al to 4 Al and 1 Ru; C to 1 Al (×2); H to 1 Al", 0.0], ["Al to 4 Al and 1 Ru; C to 1 Al", 0.14], ["Al to 4 Al and 1 Ru; C to 1 Al (×2)", 0.23], ["no bond to the slab", 0.9]], "structure_Å": "Al1 0.00 0.00 1.81; C2 0.16 2.22 2.41; H3 -0.77 2.81 2.34; H4 -0.07 1.57 3.29; C5 1.29 3.13 2.93; H6 1.65 3.76 2.07; C7 2.50 2.37 3.46; H8 2.23 1.77 4.34; H9 3.30 3.07 3.75; H10 2.91 1.69 2.70; C11 0.76 4.13 3.96; H12 -0.05 4.74 3.55; H13 1.56 4.81 4.30; H14 0.37 3.60 4.85; C15 -1.95 -0.35 2.54; H16 -1.71 -1.31 3.04; H17 -2.81 -0.70 1.92; C18 -2.58 0.62 3.57; H19 -2.45 1.66 3.21; C20 -4.08 0.38 3.72; H21 -4.61 0.51 2.76; H22 -4.53 1.07 4.45; H23 -4.27 -0.65 4.07; C24 -1.90 0.50 4.94; H25 -0.81 0.64 4.89; H26 -2.08 -0.50 5.36; H27 -2.30 1.25 5.65; C28 1.34 -0.85 3.06; H29 1.26 -0.38 4.06; H30 2.35 -0.55 2.71; C31 1.33 -2.38 3.25; H32 1.04 -2.87 2.29; C33 2.73 -2.91 3.58; H34 2.75 -4.01 3.68; H35 3.46 -2.63 2.80; H36 3.08 -2.48 4.54; C37 0.34 -2.85 4.31; H38 0.37 -3.95 4.42; H39 -0.70 -2.57 4.08; H40 0.59 -2.41 5.29; Ru(s) 0.16 -0.18 -0.85; Al(s) 0.18 -2.43 0.01; Al(s) 0.21 2.07 0.22; Al(s) 2.41 -0.20 0.03; Al(s) -2.07 -0.19 0.12"}, "run_times": ["a search for a fragment's poses with the learned potential PET-MAD (166 atoms): 1,411 s on 16 vCPUs (AMD EPYC).", "relaxations with a learned potential, and not DFT (166 atoms): 49 s on one shared H100.", "rev-vdW-DF2 relaxation of a slab, 6 runs (126 to 166 atoms): 84 to 593 s each on 16 vCPUs (AMD EPYC).", "rev-vdW-DF2 single point on a slab, with a search for lower electronic states, 3 runs (126 to 166 atoms): 59 to 556 s each on 16 vCPUs (AMD EPYC).", "r²SCAN+rVV10 single point on a slab, with a search for lower electronic states, 2 runs (126 to 166 atoms): 273 to 466 s each on 16 vCPUs (AMD EPYC, Intel Xeon).", "optB88-vdW single point on a slab, with a search for lower electronic states, 2 runs (126 to 166 atoms): 100 to 115 s each on 16 vCPUs (AMD EPYC).", "RPBE single point on a slab, with a search for lower electronic states, 2 runs (126 to 166 atoms): 68 to 158 s each on 16 vCPUs (AMD EPYC, Intel Xeon).", "rev-vdW-DF2 force constants of an adsorbate by finite differences in the DFT code, 7 runs (166 atoms): 909 to 2,419 s each on 16 vCPUs (AMD EPYC, Intel Xeon)."]}